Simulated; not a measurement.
{"material": "amorphous SiO₂/largely crystalline HfO₂ with an oxide layer of 75% Rb and 25% Y", "family": "dipole layers between amorphous silica and largely crystalline hafnia", "design": {"dopant": "Rb", "codopant": "Y", "share": 25}, "added_cations_1e14_per_cm2": {"Rb": 5.44, "Y": 1.81}, "method": "Learned potentials made this structure. NEP89 quenched the two films, and PET-MAD relaxed them, and then, with every mass set to 25 u, melted the middle of the stack at 5000 K, held it at 3200 K for 4.5 ps, cooled it to 1400 K in 9 ps and then to 100 K, and relaxed it. r²SCAN at 500 eV (PAW, Γ point, dipole correction) then relaxed it for up to 12 steps, towards 0.12 eV/Å. Atoms tagged 0 stayed where the potentials put them, and those tagged 2 moved as one body. The undoped stacks' and crystalline oxides' values were calculated beforehand in the DFT code, with the same PAW files. A threshold shift is the vacuum step of a blank, which is the same stack with a layer of HfO₂, less this stack's.", "check_against_measurements": "This method missed its check: for six elements, differences between mean shifts were 0.32 V off, where 0.25 was allowed and predicting no change gives 0.44. That supports a large change's direction, and not its size. The other quantities are unchecked. No measured shift was compared for Rb. Measured with Y alone, in other stacks: −0.14 V for 0.1 nm of its oxide, and −0.22 V for 0.7 nm (Zheng et al., IEEE Transactions on Electron Devices, 2022).", "limits": "There is no silicon channel, gate metal or fixed charge, and the layer was put at the interface by hand. The potentials have no explicit long-range electrostatics. PET-MAD's energies favour large dipoles more than r²SCAN's do, so it probably exaggerates differences between layers. The slab's free faces can set its gap. The melt's height is fixed by an assumed volume for each oxide, which the added thickness mostly repeats.", "note": "This is one small glass. Its step scatters from glass to glass by 0.6 to 1.2 V, depending on the layer, so only the mean of many is a prediction. A state's shares are as the DFT code divides it among the atoms, and another division would give other shares.", "zero_of_the_shifts": "The blank only adds HfO₂ to HfO₂, which should shift nothing, yet its vacuum step lies 0.26 ± 0.05 V from that of the stack with no layer, for an unknown cause. So the zero of these shifts is unsure by about that much, and those from the blank were mostly more negative than the measured ones.", "threshold_shift_of_all_cells_V": {"mean": -1.668, "standard_error": 0.107, "cells": 122, "mean_from_the_stack_with_no_layer": -1.406}, "r2SCAN": {"vacuum_step_hafnia_less_silica_eV": -1.943, "slab_gap_eV": 2.719, "highest_filled_state_shares": {"Si": 0.05, "O": 0.94, "Hf": 0.0, "Rb": 0.01, "Y": 0.0}, "lowest_empty_state_shares": {"Si": 0.01, "O": 0.48, "Hf": 0.41, "Rb": 0.08, "Y": 0.02}, "threshold_shift_V": 1.091, "largest_force_left_eV_per_angstrom": 2.606, "dopants": {"Rb": {"effective_coordination_number": 4.52, "oxygen_bond_angstrom": 2.812, "share_of_its_oxygens_on_Si": 0.52, "share_of_its_oxygens_on_Hf": 0.52}, "Y": {"effective_coordination_number": 4.47, "oxygen_bond_angstrom": 2.19, "share_of_its_oxygens_on_Si": 0.33, "share_of_its_oxygens_on_Hf": 0.67}}, "Si_O_Si_bridges": 45, "oxygens_on_one_Si": 6, "O_O_bonds": 0}, "structure_from_the_learned_potentials": {"cell_angstrom": [10.5, 10.5, 29.0], "elements": "Si O Si O O O O O O Si O O O O Si Si O Si O Si O O O O Si O Si Si O O Si O O Si Si Si O O O Si O Si O O O Si Si Si Si O O O O O O O O O O O Si Si O O Si O O Si O O O O O O O Hf Hf O O Hf O O O Hf O O Hf O Hf O O Hf O Hf O O Hf Hf O O Hf O O Hf O O O O Hf Hf Hf O O O O O Hf O Hf O O O O O O O O Hf Hf O O O Hf Hf Hf O O O O O O Hf Hf O O Rb O O Rb Y Rb Rb Rb Rb Y O O O", "tags": "00010100001101010001111001111001111101100101001000011001000111011110001111212111112121212121211111221211212122221112212222211211122122121222122211111111111111", "positions_angstrom": [[9.522, 5.212, 6.246], [1.116, 10.161, 7.457], [8.882, 2.516, 6.239], [1.717, 9.938, 11.197], [2.77, 6.05, 5.414], [7.851, 2.291, 12.962], [8.828, 3.955, 5.462], [6.67, 3.954, 8.812], [2.35, 8.626, 5.532], [1.227, 9.735, 5.867], [0.645, 8.16, 12.625], [10.176, 7.824, 15.006], [7.623, 1.512, 5.972], [4.557, 8.353, 9.804], [9.323, 7.994, 6.186], [3.236, 4.435, 8.995], [2.025, 3.406, 5.151], [4.542, 7.228, 8.697], [2.175, 1.933, 7.202], [2.912, 0.575, 10.978], [8.477, 1.034, 10.555], [0.601, 1.828, 9.248], [7.281, 5.718, 11.665], [5.944, 7.46, 7.878], [6.15, 8.318, 6.498], [4.245, 10.249, 11.471], [0.264, 6.992, 13.729], [10.112, 7.88, 9.318], [2.917, 0.586, 9.325], [8.635, 5.38, 7.614], [1.447, 2.0, 5.745], [7.133, 9.366, 10.231], [6.17, 2.134, 10.772], [7.028, 9.042, 11.826], [8.55, 6.611, 11.709], [0.388, 3.283, 10.092], [1.71, 0.561, 5.024], [4.243, 3.211, 9.39], [5.659, 8.268, 12.239], [3.375, 7.465, 5.982], [9.518, 6.581, 5.404], [7.362, 1.488, 11.674], [7.717, 8.217, 6.078], [4.099, 5.795, 9.396], [3.365, 7.484, 7.607], [2.111, 4.739, 6.127], [1.605, 8.349, 11.359], [8.258, 4.146, 8.589], [6.875, 0.624, 7.138], [3.033, 4.495, 7.423], [9.944, 7.774, 7.692], [7.026, 0.04, 12.536], [0.358, 3.132, 11.655], [5.924, 9.937, 6.591], [8.842, 2.826, 7.837], [9.732, 9.422, 9.708], [4.935, 7.755, 5.527], [0.576, 4.932, 6.626], [10.242, 9.147, 5.498], [1.122, 7.69, 9.946], [8.358, 10.23, 9.566], [5.758, 2.675, 9.272], [5.98, 1.523, 8.131], [9.191, 6.901, 10.207], [4.367, 8.657, 11.351], [9.444, 4.081, 9.747], [9.624, 6.127, 12.883], [1.67, 0.915, 8.354], [10.326, 1.927, 5.867], [8.086, 10.448, 7.984], [1.777, 4.228, 9.689], [3.078, 7.794, 11.842], [4.815, 3.513, 19.734], [0.016, 6.658, 18.067], [1.406, 4.644, 23.972], [3.146, 2.207, 19.9], [8.412, 6.089, 22.442], [6.451, 1.214, 18.21], [8.268, 1.037, 20.24], [10.294, 7.705, 19.83], [6.304, 6.543, 18.109], [10.464, 3.857, 17.911], [6.654, 2.254, 21.966], [10.303, 2.428, 19.673], [1.4, 2.201, 23.909], [3.114, 6.206, 18.297], [3.155, 3.497, 23.548], [1.484, 8.77, 19.825], [6.656, 3.504, 23.552], [1.327, 6.222, 20.286], [4.909, 9.895, 23.968], [1.336, 5.237, 18.533], [10.153, 7.496, 21.951], [3.173, 7.767, 19.776], [1.464, 6.044, 14.146], [1.426, 1.151, 20.281], [8.328, 0.07, 18.168], [5.057, 2.442, 17.037], [6.659, 10.224, 22.155], [8.412, 9.901, 23.966], [6.759, 2.498, 19.854], [3.159, 4.968, 22.156], [9.941, 1.249, 18.18], [5.021, 10.141, 18.868], [10.156, 10.223, 22.144], [4.038, 4.128, 16.944], [3.154, 2.246, 21.96], [4.906, 1.033, 20.374], [4.91, 0.838, 22.446], [10.159, 8.75, 23.534], [1.407, 0.835, 22.433], [10.148, 2.25, 21.954], [6.479, 3.74, 17.893], [8.41, 5.552, 16.267], [8.338, 2.567, 15.97], [8.408, 2.208, 23.918], [4.91, 6.086, 22.445], [8.414, 6.745, 20.257], [3.161, 8.749, 23.538], [6.67, 7.502, 21.96], [3.163, 7.495, 21.956], [3.161, 10.22, 22.148], [4.903, 4.647, 23.976], [3.709, 1.303, 18.082], [4.911, 6.248, 20.29], [1.409, 7.453, 23.904], [4.867, 8.804, 20.342], [8.5, 3.953, 17.317], [4.94, 5.164, 18.476], [8.419, 7.458, 23.916], [6.658, 4.974, 22.162], [3.703, 8.902, 18.092], [8.407, 0.842, 22.44], [1.408, 6.081, 22.438], [6.577, 7.517, 19.846], [4.902, 2.204, 23.922], [9.412, 8.937, 18.512], [4.914, 7.454, 23.914], [8.408, 4.652, 23.973], [10.158, 4.968, 22.152], [1.695, 3.59, 19.675], [6.664, 8.751, 23.544], [10.155, 3.498, 23.544], [1.41, 9.895, 23.959], [8.263, 8.175, 12.323], [3.394, 7.214, 15.57], [5.47, 1.706, 15.334], [6.82, 9.207, 18.761], [6.755, 4.658, 13.926], [8.921, 7.608, 16.635], [1.419, 10.148, 17.327], [0.034, 0.694, 12.696], [10.286, 3.786, 14.109], [2.892, 4.402, 12.304], [7.394, 1.027, 14.807], [8.463, 3.511, 19.512], [8.107, 9.956, 16.269], [2.704, 1.828, 11.865]]}, "structure_after_r2SCAN": {"cell_angstrom": [10.5, 10.5, 29.0], "elements": "Si O Si O O O O O O Si O O O O Si Si O Si O Si O O O O Si O Si Si O O Si O O Si Si Si O O O Si O Si O O O Si Si Si Si O O O O O O O O O O O Si Si O O Si O O Si O O O O O O O Hf Hf O O Hf O O O Hf O O Hf O Hf O O Hf O Hf O O Hf Hf O O Hf O O Hf O O O O Hf Hf Hf O O O O O Hf O Hf O O O O O O O O Hf Hf O O O Hf Hf Hf O O O O O O Hf Hf O O Rb O O Rb Y Rb Rb Rb Rb Y O O O", "tags": "00010100001101010001111001111001111101100101001000011001000111011110001111212111112121212121211111221211212122221112212222211211122122121222122211111111111111", "positions_angstrom": [[9.522, 5.212, 6.246], [1.116, 10.161, 7.457], [8.882, 2.516, 6.239], [1.692, 9.904, 11.436], [2.77, 6.05, 5.414], [7.549, 2.468, 12.78], [8.828, 3.955, 5.462], [6.67, 3.954, 8.812], [2.35, 8.626, 5.532], [1.227, 9.735, 5.867], [0.847, 7.901, 12.849], [9.422, 8.358, 14.66], [7.623, 1.512, 5.972], [4.541, 8.371, 9.797], [9.323, 7.994, 6.186], [3.185, 4.451, 9.016], [2.025, 3.406, 5.151], [4.542, 7.228, 8.697], [2.175, 1.933, 7.202], [2.853, 0.566, 11.037], [8.477, 1.09, 10.467], [0.602, 1.832, 9.243], [7.2, 5.883, 11.39], [5.944, 7.46, 7.878], [6.15, 8.318, 6.498], [4.203, 10.243, 11.527], [-0.214, 7.104, 13.941], [10.173, 7.925, 9.308], [2.826, 0.478, 9.389], [8.635, 5.38, 7.614], [1.447, 2.0, 5.745], [7.13, 9.393, 10.143], [6.057, 2.104, 10.673], [7.03, 9.099, 11.736], [8.508, 6.681, 11.581], [0.345, 3.251, 10.126], [1.71, 0.561, 5.024], [4.19, 3.209, 9.324], [5.697, 8.306, 12.213], [3.375, 7.465, 5.982], [9.518, 6.581, 5.404], [7.308, 1.537, 11.507], [7.717, 8.217, 6.078], [4.074, 5.806, 9.409], [3.365, 7.484, 7.607], [2.111, 4.739, 6.127], [1.634, 8.294, 11.493], [8.258, 4.146, 8.589], [6.875, 0.624, 7.138], [3.033, 4.495, 7.423], [9.944, 7.774, 7.692], [6.979, 0.115, 12.382], [0.203, 3.056, 11.682], [5.924, 9.937, 6.591], [8.842, 2.826, 7.837], [9.774, 9.458, 9.712], [4.935, 7.755, 5.527], [0.576, 4.932, 6.626], [10.242, 9.147, 5.498], [1.152, 7.742, 10.032], [8.391, 10.243, 9.535], [5.7, 2.704, 9.198], [5.98, 1.523, 8.131], [9.257, 6.912, 10.142], [4.377, 8.66, 11.347], [9.426, 4.084, 9.751], [9.495, 6.167, 12.805], [1.67, 0.915, 8.354], [10.326, 1.927, 5.867], [8.086, 10.448, 7.984], [1.742, 4.227, 9.755], [3.144, 7.752, 11.898], [3.63, 3.836, 19.131], [-1.245, 6.967, 17.318], [0.208, 4.967, 23.238], [1.973, 2.54, 19.14], [7.213, 6.412, 21.708], [5.285, 1.521, 17.456], [6.967, 1.295, 19.536], [9.137, 7.937, 19.116], [5.119, 6.775, 17.438], [9.191, 4.271, 17.19], [5.456, 2.577, 21.232], [9.2, 2.912, 18.873], [0.201, 2.524, 23.175], [2.018, 6.622, 17.585], [1.956, 3.82, 22.814], [0.287, 9.076, 19.117], [5.458, 3.827, 22.818], [0.161, 6.482, 19.448], [3.711, 10.218, 23.234], [0.219, 5.644, 17.5], [8.955, 7.819, 21.217], [1.988, 8.1, 19.058], [0.507, 6.092, 15.095], [0.235, 1.576, 19.558], [7.198, 0.399, 17.614], [3.903, 2.769, 16.326], [5.461, 10.546, 21.421], [7.214, 10.224, 23.232], [5.553, 2.81, 19.144], [1.961, 5.291, 21.422], [8.799, 1.601, 17.526], [3.861, 10.459, 18.149], [8.957, 10.546, 21.411], [2.796, 4.402, 16.318], [1.956, 2.57, 21.226], [3.732, 1.356, 19.641], [3.711, 1.161, 21.712], [8.961, 9.073, 22.8], [0.208, 1.158, 21.7], [8.95, 2.573, 21.22], [5.245, 4.068, 17.279], [7.132, 6.104, 15.506], [7.101, 3.128, 15.513], [7.209, 2.531, 23.184], [3.711, 6.409, 21.711], [7.218, 7.031, 19.541], [1.962, 9.072, 22.804], [5.471, 7.825, 21.226], [1.964, 7.818, 21.222], [1.963, 10.542, 21.414], [3.705, 4.97, 23.242], [2.556, 1.605, 17.344], [3.712, 6.583, 19.603], [0.21, 7.776, 23.17], [3.699, 9.126, 19.624], [7.212, 4.603, 16.73], [3.7, 5.452, 17.85], [7.22, 7.781, 23.183], [5.46, 5.297, 21.429], [2.533, 9.248, 17.378], [7.209, 1.165, 21.706], [0.21, 6.404, 21.704], [5.388, 7.826, 19.117], [3.704, 2.527, 23.188], [8.251, 9.264, 17.893], [3.716, 7.777, 23.181], [7.21, 4.975, 23.239], [8.96, 5.291, 21.418], [0.638, 3.945, 18.636], [5.466, 9.074, 22.81], [8.956, 3.821, 22.81], [0.212, 10.218, 23.225], [8.303, 8.264, 12.182], [2.934, 7.692, 15.074], [4.372, 2.173, 14.591], [5.645, 9.479, 17.995], [5.763, 4.717, 13.026], [7.826, 8.08, 15.917], [0.234, 10.414, 16.658], [-0.193, 0.641, 12.721], [9.506, 3.783, 14.062], [2.218, 4.303, 12.762], [6.401, 1.469, 14.386], [7.277, 3.843, 18.869], [7.041, 10.331, 15.666], [2.687, 1.896, 11.798]]}, "run_times": ["melt and quench of 2 cells with the learned potential PET-MAD, 64 runs (158 atoms): 3,027 to 5,849 s each on 4 vCPUs (AMD EPYC).", "r²SCAN relaxation, 123 runs (158 atoms): 144 to 1,060 s each on 16 vCPUs (AMD EPYC, Intel Xeon).", "HSE06 single point, 4 runs (158 atoms): 428 to 952 s each on 16 vCPUs (AMD EPYC, Intel Xeon)."]}